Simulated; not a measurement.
{"formula": "BaPb2BrF5", "space_group": "P4/nmm", "property": "relaxed structure and formation energy", "method": {"name": "r²SCAN", "program": "dft", "known_error": "On oxides and halides in our tests, it missed measured formation enthalpies by 0.07 eV per atom and volumes by 1% on average. Its competing phases and elements may have used one too. Put on one zero, their energies agreed within 0.13 meV per atom in nine of ten, but about one magnetic run in fifty ended in another state."}, "notes": ["A learned potential took the relaxation's first steps, and DFT finished it. No distortion of lower symmetry was looked for, except any that an order of spins or orbitals brings, so the crystal may be unstable against one.", "The values with spin–orbit coupling rest on a further run, with no atom moved. All the others leave it out. In our tests on four compounds of Pb, formation energies lay 0.12 eV per atom below measured enthalpies on average without the coupling, and 0.03 below with it.", "The hull is built from a list of measured and predicted phases of these elements, in the same method. Most of those were relaxed by a learned potential and then loosely by DFT, which in a few left the potential's cell as it was.", "Without spin–orbit coupling, which lowers free atoms of Tl, Pb, Bi and Po, the cohesive energy is too high.", "A label such as Pb1 counts that element's sites, in the structure's order.", "The formation energy is relative to bcc Ba, fcc Pb, solid Br₂ and F₂ molecules.", "Our list of phases has no other structure of this formula, so none was compared.", "Without spin–orbit coupling, the gap in r²SCAN of a halide of Tl or Pb is typically about 10% too narrow.", "With spin–orbit coupling a gap in r²SCAN is usually too narrow, so it needn't be nearer the real one than the gap without."], "values": {"formation_energy_eV_per_atom": -2.897, "energy_above_hull_meV_per_atom": 0, "cohesive_energy_eV_per_atom": 4.39, "band_gap_eV": 3.81, "gap_is_direct": false, "least_direct_gap_eV": 3.95, "density_g_per_cm3": 6.99, "volume_Å3_per_atom": 19.17, "magnetic_order": "none", "formation_energy_with_spin_orbit_eV_per_atom": -2.82, "band_gap_with_spin_orbit_eV": 3.46, "least_direct_gap_with_spin_orbit_eV": 3.59, "dimensions_of_bonding": 3, "is_polar": false, "nearest_neighbours_Å": {"Pb–F": 2.3, "Ba–F": 2.78, "Pb–Br": 3.45}, "neighbours": {"Ba": "12 F (8 at 2.78 and 4 at 3.00 Å) [distorted BaF₁₂ cuboctahedron]", "Pb1": "5 F (1 at 2.30 and 4 at 2.40 Å) and 4 Br at 3.69 Å", "Pb2": "4 F at 2.37 Å and 4 Br at 3.45 Å [1 more F at 3.50 Å]", "Br": "8 Pb (4 at 3.45 and 4 at 3.69 Å)", "F1": "1 Pb at 2.30 Å and 4 Ba at 3.00 Å", "F2": "2 Pb at 2.37 and 2.40 Å (125° apart) and 2 Ba at 2.78 Å"}, "shortest_distances_of_other_pairs_Å": {"Pb–Pb": 3.93}, "lowest_mixture_of_other_formulas": [{"formula": "Pb7Br2F12", "space_group": "P-6", "share_of_atoms": 0.467, "formation_energy_eV_per_atom": -2.366, "structure_is_from": "the Materials Project"}, {"formula": "BaF2", "space_group": "Fm-3m", "share_of_atoms": 0.333, "formation_energy_eV_per_atom": -4.183, "structure_is_from": "the Materials Project"}, {"formula": "PbBrF", "space_group": "P4/nmm", "share_of_atoms": 0.2, "formation_energy_eV_per_atom": -1.86, "structure_is_from": "the Materials Project"}], "energy_above_that_mixture_meV_per_atom": -27}, "structure": {"origin_choice": 2, "cell": {"a": 5.954, "c": 9.731}, "sites": [["Ba", "2a", 0.75, 0.25, 0], ["Pb", "2c", 0.25, 0.25, 0.2752], ["Pb", "2c", 0.25, 0.25, 0.6795], ["Br", "2b", 0.75, 0.25, 0.5], ["F", "2c", 0.25, 0.25, 0.0387], ["F", "8j", 0.0156, 0.0156, 0.8137]], "relaxed_in": "r²SCAN", "before_relaxation": {"source": "a calculated one from the Materials Project", "space_group": "P4/nmm", "origin_choice": 2, "cell": {"a": 6.043, "c": 9.874}, "sites": [["Ba", "2a", 0.75, 0.25, 0], ["Pb", "2c", 0.25, 0.25, 0.276], ["Pb", "2c", 0.25, 0.25, 0.6785], ["Br", "2b", 0.75, 0.25, 0.5], ["F", "2c", 0.25, 0.25, 0.0404], ["F", "8j", 0.0155, 0.0155, 0.8119]]}}, "notes_on_the_results": {"notes": ["Through its 12 F, Ba shares faces with 4 Ba and 4 Pb, edges with 4 Pb, and corners with 4 Ba. Through its 4 Br and 5 F, Pb1 shares faces with 4 Ba and 5 Pb, edges with 4 Pb, and corners with 8 Pb. Through its 4 Br and 4 F, Pb2 shares faces with 5 Pb, edges with 4 Ba and 4 Pb, and corners with 8 Pb.", "The relaxed crystal is itself among the listed phases, one from the Materials Project, and the Materials Project or the COD lists a sample in its space group.", "No moments survive from a start with parallel spins.", "The band gap is indirect, from A to Γ. The least direct gap lies at Γ."]}, "run_times": {"relaxation_and_ground_state": ["r²SCAN single point, 2 runs (18 atoms): 7 s (16 k-points) and 18 s (36 k-points, spin-polarised) on 4 vCPUs (AMD EPYC).", "r²SCAN relaxation (18 atoms, 36 k-points, 7 steps): 24 s on 4 vCPUs (AMD EPYC).", "r²SCAN relaxation (18 atoms, 128 k-points, 2 steps): 9 s on 16 vCPUs (AMD EPYC).", "r²SCAN single point with band energies (18 atoms, 36 k-points, bands at 42 k-points): 8 s on 16 vCPUs (AMD EPYC).", "r²SCAN single point with band energies (18 atoms, 36 k-points, bands at 6 k-points): 8 s on 4 vCPUs (AMD EPYC).", "r²SCAN+SOC single point with band energies, 2 runs (18 atoms, 16 k-points): 14 s (bands at 11 k-points) and 23 s (with a search for the band edges over many further k-points) on 16 vCPUs (AMD EPYC).", "Together these used 18 vCPU-minutes."]}}